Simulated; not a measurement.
{"formula": "Sc5RhAg4", "space_group": "P4/mmm", "property": "relaxed structure and formation energy", "method": {"name": "r²SCAN", "program": "dft", "known_error": "On alloys and other crystals with few anions or none in our tests, it missed measured formation enthalpies by 0.05 eV per atom and volumes by 1.5% on average. Its competing phases and elements may have used any of our builds. Put on one zero, their energies agreed within 0.13 meV per atom in nine of ten, but about one magnetic run in fifty ended in another state."}, "notes": ["A learned potential took the relaxation's first steps, and DFT finished it. No distortion of lower symmetry was looked for, except any that an order of spins or orbitals brings, so the crystal may be unstable against one.", "The hull is built from a list of measured and predicted phases of these elements, in the same method. Most of those were relaxed by a learned potential and then loosely by DFT, which in a few left the potential's cell as it was.", "In our tests the cohesive energies of 22 transition metals missed by 0.4 eV per atom on average, and a compound carries its elements' errors in proportion.", "The states at the Fermi level are averaged over about 0.1 eV.", "A label such as Sc1 counts that element's sites, in the structure's order.", "The formation energy is relative to hcp Sc (ferromagnetic in r²SCAN, unlike the real metal; the moments lower that metal by about 40 meV per Sc atom), fcc Rh and fcc Ag.", "Our list of phases has no other structure of this formula, so none was compared."], "structure": {"cell": {"a": 3.338, "c": 17.234}, "sites": [["Sc", "1a", 0, 0, 0], ["Sc", "2g", 0, 0, 0.2046], ["Sc", "2g", 0, 0, 0.4104], ["Rh", "1d", 0.5, 0.5, 0.5], ["Ag", "2h", 0.5, 0.5, 0.1011], ["Ag", "2h", 0.5, 0.5, 0.307]], "relaxed_in": "r²SCAN", "before_relaxation": {"source": "a calculated one from the Alexandria database", "space_group": "P4/mmm", "cell": {"a": 3.379, "c": 17.091}, "sites": [["Sc", "1a", 0, 0, 0], ["Sc", "2g", 0, 0, 0.2056], ["Sc", "2g", 0, 0, 0.4107], ["Rh", "1d", 0.5, 0.5, 0.5], ["Ag", "2h", 0.5, 0.5, 0.1017], ["Ag", "2h", 0.5, 0.5, 0.3066]]}}, "values": {"formation_energy_eV_per_atom": -0.417, "energy_above_hull_meV_per_atom": 11, "cohesive_energy_eV_per_atom": 4.12, "band_gap_eV": 0.0, "states_at_fermi_level_per_eV_per_atom": 0.68, "unenhanced_sommerfeld_coefficient_mJ_per_K2_per_mol_of_atoms": 1.61, "density_g_per_cm3": 6.57, "volume_Å3_per_atom": 19.2, "magnetic_order": "none", "dimensions_of_bonding": 3, "is_polar": false, "nearest_neighbours_Å": {"Sc–Rh": 2.82, "Sc–Ag": 2.93}, "neighbours": {"Sc1": "8 Ag at 2.93 Å and 6 Sc (4 at 3.34 and 2 at 3.53 Å)", "Sc2": "8 Ag (4 at 2.95 and 4 at 2.96 Å) and 6 Sc (4 at 3.34, 1 at 3.53 and 1 at 3.55 Å)", "Sc3": "4 Rh at 2.82 Å, 4 Ag at 2.96 Å and 6 Sc (1 at 3.09, 4 at 3.34 and 1 at 3.55 Å)", "Rh": "8 Sc at 2.82 Å, 2 Ag at 3.33 Å and 4 Rh at 3.34 Å", "Ag1": "8 Sc (4 at 2.93 and 4 at 2.96 Å) and 4 Ag at 3.34 Å", "Ag2": "8 Sc (4 at 2.95 and 4 at 2.96 Å), 1 Rh at 3.33 Å and 4 Ag at 3.34 Å"}, "lowest_mixture_of_other_formulas": [{"formula": "ScAg", "space_group": "Pm-3m", "share_of_atoms": 0.8, "formation_energy_eV_per_atom": -0.266, "structure_is_from": "the Materials Project"}, {"formula": "ScRh", "space_group": "Pm-3m", "share_of_atoms": 0.2, "formation_energy_eV_per_atom": -1.075, "structure_is_from": "the Materials Project"}], "energy_above_that_mixture_meV_per_atom": 11}, "notes_on_the_results": {"notes": ["No lower state came from starting with parallel or opposed spins."]}, "run_times": {"relaxation_and_ground_state": ["The learned potential PET-MAD, first guess at the structure, which DFT may not use (10 atoms): 14 s on 4 vCPUs (AMD EPYC).", "r²SCAN single point, 9 runs: from 9 s (10 atoms, 162 k-points, light settings) to 28 s (20 atoms, 81 k-points, spin-polarised, light settings) on 4 vCPUs, summing to 2.6 min.", "r²SCAN single point, 3 runs (20 atoms, spin-polarised, light settings): from 13 s to 20 s (both of those: 98 k-points) on 16 vCPUs (AMD EPYC), summing to 50 s.", "r²SCAN relaxation (10 atoms, 256 k-points, 4 steps): 12 s on 16 vCPUs (AMD EPYC).", "r²SCAN single point with band energies (10 atoms, 288 k-points, bands at 141 k-points): 8 s on 16 vCPUs (AMD EPYC).", "Together these used 30 vCPU-minutes."]}}